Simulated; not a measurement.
{"formula": "Pt2VSe6", "space_group": "P2_1/m", "property": "magnetic ground state among collinear orders", "method": {"name": "r²SCAN+rVV10", "program": "dft", "known_error": "On metals of V to Ni other than oxides and halides in our tests, it told rightly whether a magnet has a net moment or is an antiferromagnet in 82 of 96, made strong magnets' net moments 14% too large on average, and gave moments to 13 of 22 that have no magnetic order. Its competing phases and elements may have used any of our builds. Put on one zero, their energies agreed within 0.13 meV per atom in nine of ten, but about one magnetic run in fifty ended in another state."}, "notes": ["The moments are spins alone, and a site's is that within a sphere whose radius is about 0.4 of its atom's shortest bond.", "A label such as Se5 counts that element's sites, in the structure's order.", "The values with spin–orbit coupling rest on a further run, with no atom moved and the spins started along c. All the others leave it out.", "The polarisation is averaged over about 0.1 eV.", "Moments that are too large can reverse the polarisation's sign, as they do in iron.", "In our tests, without rVV10, r²SCAN made most magnetic metals' net moments too large, a few by over half. A weak moment can be several times too large, and even a large one may not be real.", "Without a U, r²SCAN+rVV10 can turn an insulating sulfide or selenide with moments into a metal, as r²SCAN did GaV₄S₈ in our tests, though most such metals had no gap in HSE06 either."], "caution": "Some of these results are doubtful; see the notes after them.", "values": {"magnetic_order": "ferromagnetic", "kind_of_order_is_decided_in_this_method": false, "net_moment_μB_per_formula_unit": 1.05, "magnetisation_T": 0.062, "site_moments_μB": {"V": 1.32, "Se5": -0.06, "Se4": -0.05, "Se6": -0.1, "Se3": -0.12}, "spin_polarisation_at_fermi_level_percent": 47, "with_spin_orbit": {"sizes_of_spin_moments_μB": {"V": 1.34}, "net_spin_moment_μB_per_formula_unit": 1.11}, "without_it_on_the_same_k_points": {"sizes_of_spin_moments_μB": {"V": 1.32}, "net_spin_moment_μB_per_formula_unit": 1.08}, "list_of_orders": [{"order": "parallel spins", "energy_meV_per_magnetic_atom": 0}, {"order": "spins opposed in none of the V–V pairs at 3.64 Å, all at 7.17 Å and half at 7.91 Å", "energy_meV_per_magnetic_atom": 8.9}, {"order": "spins opposed in none of the V–V pairs at 3.64 Å, all at 7.17 Å and none at 7.91 Å", "energy_meV_per_magnetic_atom": 10.5}, {"order": "spins opposed in none of the V–V pairs at 3.64 Å, all at 7.17 Å and all at 7.91 Å", "energy_meV_per_magnetic_atom": 11.8}, {"order": "spins opposed in all of the V–V pairs at 3.64 Å, all at 7.17 Å and half at 7.91 Å", "energy_meV_per_magnetic_atom": 62}]}, "structure": {"cell": {"a": 7.254, "b": 3.606, "c": 15.605, "beta": 103.02}, "sites": [["Pt", "2e", 0.0797, 0.25, 0.4131], ["Pt", "2e", 0.4087, 0.25, 0.0855], ["V", "2e", 0.7924, 0.25, 0.7437], ["Se", "2e", 0.1542, 0.25, 0.5776], ["Se", "2e", 0.3562, 0.25, 0.9209], ["Se", "2e", 0.4573, 0.25, 0.2492], ["Se", "2e", 0.6762, 0.25, 0.5825], ["Se", "2e", 0.8264, 0.25, 0.911], ["Se", "2e", 0.9644, 0.25, 0.2457]], "relaxed_in": "r²SCAN+rVV10", "starting_structure": "a calculated one from the Alexandria database"}, "ground_state": {"method": "r²SCAN+rVV10", "program": "dft", "energy_above_hull_meV_per_atom": 60}, "notes_on_the_results": {"notes": ["By their coarse meshes of k-points, the list's energies can be several meV off.", "The crystal's relaxation began in space group C2/m with 9 atoms in the primitive cell, and didn't keep that symmetry.", "The magnetic order is undecided, since the lowest states are too close to rank with confidence. One of them has opposed spins and no net moment, and the values are for another.", "This is the lowest state found from ten collinear starts. The list's distances and energies, per V, are from rougher runs with fewer k-points, on the structure to which parallel spins first relaxed. With the two compared states relaxed and with the full k-points, the best other state lies 2.4 meV per V higher. The list leaves out further states, from +12.3 up.", "Parallel spins gain 13.3 meV per V by a distortion that changes the crystal's symmetry, to which an opposed order led, and the comparison allows for that.", "It isn't a half-metal: the minority spin has a gap of 0.32 eV, but the Fermi level lies 0.07 eV below it.", "Spin–orbit coupling takes the ground state's density of states at the Fermi level from 0.16 to 0.23 per eV per atom."]}}